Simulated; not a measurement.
{"property": "migration barrier, by several methods", "host": "TiO2", "host_structure": "rutile", "defect": "interstitial C", "charge": 4, "unpaired_electrons": 0, "definition": "The highest point of the lowest path that was found on which the guest can travel without end in at least one direction, counted from the defect's lowest form (a form is a relaxed local minimum), at a fixed charge and spin. As for diffusion in equilibrium, the path needn't pass through that form, though a guest that starts there has to get out of it first. The guest may take a host atom's site while that atom stays beside it (within 3.3 Å for the lowest form, unless the path has a lower one, and about 4.5 Å on the way, or 0.3 Å more in the larger cell). It leaves out the energy to form the defect, and any trapping at others. That path is r²SCAN's, for travel along [0 0 1]. A rough first look in r²SCAN tried the charges +4, +2, 0 and −2, and set aside +2, for which it had no lowest form that held its carriers. This one was taken as the lowest of the rest over part of the gap. It needn't be the stable one at a given Fermi level.", "in_every_method": "The structures are r²SCAN's, in fixed supercells on the host's r²SCAN lattice, and the other methods' values are at those. A method shares the doubts of those that it builds on. There is no zero-point, thermal or spin–orbit term, and the two functionals have no added dispersion term. The values are for supercells with no spin polarisation, and a state with opposite moments on two parts of the defect can be lower. A charged cell has a uniform background, and no correction, which would nearly cancel in a barrier.", "check_against_measurements": "The only measured barriers of interstitials in oxides were of H, Li and He in TiO₂, SnO₂ and In₂O₃. The methods agreed far better with each other than with those. The search can miss a lower form or path, which no later method would mend, and a measured barrier can include trapping or be along a harder direction.", "methods": [{"method": "r²SCAN", "program": "dft", "how": "Plane-wave PAW DFT, on the host's r²SCAN lattice, with the supercell fixed and all atoms free. Forms were relaxed from many starts and joined by climbing-image elastic bands, in r²SCAN at 420 eV, in 72 sites with one mean-value k-point. The search then went on from its low forms and hops in 270 sites with one mean-value k-point. In all it took 117 relaxations and 96 bands in r²SCAN. r²SCAN's barrier is from single points on the deciding structures, at 520 eV with 2×2×2 k-points. Those runs were made earlier, and aren't among the times below.", "known_error": "It missed 5 measured barriers in oxides by 0.42 eV on average (at worst 1.16 too low).", "barrier_eV": 0.85}, {"method": "HSE06", "program": "dft", "how": "r²SCAN's value, plus the change from r²SCAN to HSE06 in self-consistent single points, in 72 sites at 520 eV with one mean-value k-point.", "known_error": "It missed 5 measured barriers in oxides by 0.44 eV on average (at worst 1.17 too low).", "barrier_eV": 0.85}, {"method": "RPA+ on r²SCAN's orbitals", "program": "dft", "how": "r²SCAN's value, plus the change from r²SCAN to exact exchange with random-phase correlation and a local short-range correction, evaluated once on r²SCAN's orbitals. That is for the whole cell of 72 sites at 500 eV, without the cores' correlation, at the one k-point (½, ½, 0).", "known_error": "It missed 5 measured barriers in oxides by 0.47 eV on average (at worst 1.16 too low). Another k-point moved its change by up to 0.24 eV in a test with a small gap, and by 0.03 or less in four others.", "barrier_eV": 0.88, "each_run_with_its_scf": ["11.1 minutes on 32 vCPUs, with 18 GiB", "11.1 minutes on 32 vCPUs, with 18 GiB"]}, {"method": "RPA+ on HSE06's orbitals", "program": "dft", "how": "HSE06's value, plus the change from HSE06 to exact exchange with random-phase correlation and a local short-range correction, evaluated once on HSE06's orbitals. That is for the whole cell of 72 sites at 500 eV, without the cores' correlation, at the one k-point (½, ½, 0).", "known_error": "It missed 5 measured barriers in oxides by 0.47 eV on average (at worst 1.16 too low). Other k-points moved its change by up to 0.05 eV in five hops in Si and Ge.", "barrier_eV": 0.89, "each_run_with_its_scf": ["12.6 minutes on 32 vCPUs, with 22 GiB", "13.1 minutes on 32 vCPUs, with 22 GiB"]}, {"method": "CCSD(T) embedded in RPA+", "program": "dft", "how": "The value in RPA+ on HSE06's orbitals, plus the change when coupled cluster with singles, doubles and perturbative triples replaces it for 72 electrons on and around 1 C, 1 Ti and 8 O, in the same cell and at the same k-point. It keeps about 8 to 11 virtual natural orbitals for each occupied one, with an MP2 correction for more. The rest of the crystal stays in RPA+.", "known_error": "It missed 5 measured barriers in oxides by 0.46 eV on average (at worst 1.13 too low). A larger region or more virtual orbitals moved it by up to 0.03 eV in five simple closed-shell hops.", "barrier_eV": 0.89, "each_run_with_its_scf_and_rpa": ["53.8 minutes on 32 vCPUs, with 32 GiB", "57.3 minutes on 32 vCPUs, with 32 GiB"]}], "warnings_in_those_runs": {"correlation_precision": "With these settings, the correlated method runs partly below double precision."}, "structures": {"about": "r²SCAN's places in the smaller cell, in Å, of the atoms near the change, at the minimum and then at the saddle, where like atoms are paired by nearness. The saddle needn't lie beside the minimum, so the arrows needn't show a single hop, and an atom's periodic image may be nearer to the guest than the place that is shown. A star marks CCSD(T)'s region.", "unit_cell_ang": [[4.597, 0.0, 0.0], [0.0, 4.597, 0.0], [0.0, 0.0, 2.953]], "supercell_ang": [[9.194, 0.0, 0.0], [0.0, 9.194, 0.0], [4.597, 4.597, 8.86]], "atoms": ["C* 0.00 0.00 0.00 → 0.59 -0.19 0.15", "Ti* -3.09 0.19 0.01 → -1.74 0.19 -0.04", "O* 0.22 1.27 0.00 → 0.44 1.12 0.02", "O* -0.11 -0.62 -1.13 → -0.31 -0.72 -1.27", "O* -0.11 -0.62 1.13 → -0.18 -0.69 1.15", "O* 2.15 -1.40 0.00 → 1.71 -0.89 0.01", "O* -2.52 -1.54 0.00 → -2.71 -1.30 0.01", "O* -2.27 0.97 -1.46 → -2.09 1.09 -1.58", "O* -2.27 0.98 1.47 → -2.07 1.07 1.53", "O* -4.39 1.57 0.00 → -4.22 1.42 -0.01", "O -4.64 -0.67 1.37 → -4.95 -0.86 1.46", "O -4.65 -0.67 -1.37 → -4.94 -0.86 -1.45", "Ti 1.22 -2.29 1.49 → 1.10 -2.41 1.56", "O 2.52 0.96 1.50 → 2.63 1.09 1.50", "Ti 1.22 -2.30 -1.48 → 1.07 -2.34 -1.57", "Ti 3.24 0.11 0.00 → 3.61 0.15 -0.01", "Ti -3.45 2.63 1.55 → -3.52 2.52 1.48", "Ti -3.46 2.62 -1.54 → -3.54 2.46 -1.54", "O 2.52 0.96 -1.49 → 2.63 1.09 -1.49", "O 0.23 -3.11 0.00 → 0.28 -3.12 0.00", "Ti -1.24 0.23 -2.92 → -1.03 0.18 -2.93", "Ti -3.48 -2.43 1.47 → -3.47 -2.35 1.49", "Ti -3.47 -2.42 -1.47 → -3.45 -2.34 -1.50", "Ti 1.13 2.42 1.60 → 1.23 2.47 1.58", "Ti 1.14 2.42 -1.59 → 1.28 2.43 -1.56", "Ti -1.24 0.23 2.93 → -1.16 0.27 3.04", "O -2.58 3.32 0.00 → -2.60 3.32 0.00", "O 0.19 1.49 2.94 → 0.27 1.48 2.93", "O 2.07 -1.33 2.91 → 1.95 -1.28 2.92", "O 0.19 1.49 -2.93 → 0.29 1.47 -2.93"]}, "run_times": ["r²SCAN single point, in the DFT code, 2 runs (73 atoms): 9 to 10 s each on 16 vCPUs (AMD EPYC).", "HSE06 single point, in the DFT code, 2 runs (73 atoms): 36 to 37 s each on 16 vCPUs (AMD EPYC).", "RPA+ single point on r²SCAN's orbitals, in the DFT code, 2 runs (73 atoms): 664 to 668 s each on 32 vCPUs (AMD EPYC).", "RPA+ single point on HSE06's orbitals, in the DFT code, 2 runs (73 atoms): 759 to 787 s each on 32 vCPUs (AMD EPYC).", "CCSD(T) within RPA+ single point on HSE06's orbitals, in the DFT code, 2 runs (73 atoms): 3,227 to 3,440 s each on 32 vCPUs (AMD EPYC)."]}